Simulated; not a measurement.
{"formula": "C4H10N2O10Zn", "space_group": "C2/c", "property": "effective masses", "method": {"name": "r²SCAN+rVV10 without spin–orbit coupling or phonons, as the bare bands' conductivity masses, averaged over each edge's carriers at 300 K", "program": "The DFT code and BoltzTraP2 26.3.1"}, "notes": ["A carrier's mass is the harmonic mean over directions.", "The distance to the next band is the least at one k-point, among the states within 0.1 eV of the edge.", "A density-of-states mass gives the effective density of states at 300 K, and can lie under the conductivity mass where a band isn't parabolic.", "Coordinates of k are in the reciprocal axes of the conventional cell.", "The remaining notes are on the crystal's structure and ground state.", "The gap in r²SCAN+rVV10 is typically 20 to 30% too narrow, by our tests."], "caution": "Some of these results are doubtful; see the notes after them.", "structure": {"cell": {"a": 13.507, "b": 7.086, "c": 9.852, "beta": 91.21}, "sites": [["N", "8f", 0.1539, 0.0829, 0.2736], ["H", "8f", 0.0295, 0.3759, 0.1209], ["H", "8f", 0.0617, 0.172, 0.4865], ["H", "8f", 0.1621, 0.2599, 0.9862], ["H", "8f", 0.174, 0.3561, 0.7622], ["H", "8f", 0.1711, 0.5117, 0.9788], ["Zn", "4e", 0, 0.8125, 0.25], ["C", "8f", 0.0238, 0.4031, 0.0116], ["C", "8f", 0.1259, 0.3893, 0.9512], ["O", "8f", 0.0392, 0.2658, 0.5526], ["O", "8f", 0.0807, 0.0311, 0.3474], ["O", "8f", 0.1107, 0.3827, 0.8062], ["O", "8f", 0.1574, 0.0241, 0.1563], ["O", "8f", 0.2176, 0.1885, 0.3252]], "relaxed_in": "r²SCAN+rVV10", "starting_structure": "a measured one from the Crystallography Open Database"}, "values": {"electron_mass_mₑ": 16, "electron_masses_by_direction_mₑ": {"at 11° from c": 10, "at 11° from the normal to the bc plane": 17, "along b": 26}, "electron_density_of_states_mass_mₑ": 14, "effective_density_of_conduction_states_at_300_K_per_cm3": 1.3e+21, "conduction_bottom_at": "near k = (1, 0.36, 0)", "distance_to_the_next_conduction_band_eV": 0.0, "hole_mass_mₑ": 9.0, "hole_masses_by_direction_mₑ": {"at 16° from [10−1]": 6.9, "at 2° from [101]": 9.7, "along b": 12}, "hole_density_of_states_mass_mₑ": 6.1, "effective_density_of_valence_states_at_300_K_per_cm3": 3.7e+20, "valence_top_at": "zone-boundary point k = (1, 0, 0)", "distance_to_the_next_valence_band_eV": 0.0}, "ground_state": {"method": "r²SCAN+rVV10", "program": "dft", "energy_above_hull_meV_per_atom": 477, "magnetic_order": "none"}, "notes_on_the_results": {"on_the_method": {"known_error": "We have no test on bands as narrow as its electrons' and holes', whose masses depend strongly on the functional, and whose real carriers often hop as small polarons."}}, "run_times": {"this_property": ["r²SCAN+rVV10 single point with band energies, 5 runs (54 atoms, 24 k-points): from 17 s (bands at 39 k-points) to 51 s (bands at 320 k-points) on 16 vCPUs (AMD EPYC), summing to 3.1 min.", "BoltzTraP2, band interpolation and Boltzmann transport (54 atoms, 10 bands, 312 irreducible k-points): 6 s on 4 vCPUs (Intel Xeon).", "Together these used 50 vCPU-minutes."]}}